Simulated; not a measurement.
{"formula": "Na2Te2O5", "space_group": "C2/c", "property": "point defect", "of": {"defect": "Co on Te's site", "site": ["Te", "8f", 0.06, 0.4954, 0.1779]}, "method": {"name": "r²SCAN supercell at one k-point, searched from several starting structures in PBEsol, relaxed in VASP, given its energies by single points in our DFT code, corrected for its size, and set against HSE06's band edges", "program": "VASP 6.6.1 for the supercells' structures, with our DFT code for their energies, our DFT code for the band edges and the permittivity, and pydefect 0.10.1 for the correction", "known_error": "Twenty-nine levels of Ti to Cu, nearly all in tetrahedral semiconductors, were 0.2 eV from measured ones on average, but both in gaps of over 3.5 eV were 0.8 too high; formation energies were 0.5 eV off for Schottky and Frenkel pairs, nearly all in halides, and a like calculation of neutral oxygen vacancies was 0.8 eV off. All those tests but the oxygen vacancies' had VASP's energies for the supercells, and not our DFT code's. The cells weren't relaxed again in our DFT code, which would usually change the energies only slightly. A capture's relaxation and emission peak are more sensitive to that."}, "notes": ["The remaining notes are on the crystal's structure and ground state.", "The gap in r²SCAN is typically 20 to 30% too narrow, by our tests."], "caution": "Some of these results are doubtful; see the notes after them.", "values": {"host_band_gap_eV": 4.09, "stable_charges": [1, 0, -1, -2, -3], "further_charges_may_be_stable": true, "transition_levels": [{"charges": "+1/0", "above_valence_band_eV": 0.57, "below_conduction_band_eV": 3.52}, {"charges": "0/-1", "above_valence_band_eV": 1.33, "below_conduction_band_eV": 2.76}, {"charges": "-1/-2", "above_valence_band_eV": 2.77, "below_conduction_band_eV": 1.32}, {"charges": "-2/-3", "above_valence_band_eV": null, "below_conduction_band_eV": null}], "formation_energy_with_fermi_level_at_valence_band_top_eV": {"+2": 2.14, "+1": 1.79, "0": 2.36, "-1": 3.69, "-2": 6.46, "-3": 10.38}, "formation_energy_with_fermi_level_in_mid_gap_eV": 1.65, "growth_for_these_energies": {"favours_the_defect": "most", "chemical_potentials_from_elements_at_0_K_eV": {"Co": -1.64, "Te": -0.97}, "in_equilibrium_with": ["solid Na₂TeO₃ from the Materials Project", "solid Co₃O₄ from the Materials Project", "solid NaTeO₃ (structure by analogy)"]}, "unpaired_electrons": {"+1": null, "0": 3, "-1": 4, "-2": 3, "-3": 2}, "capture_of_a_carrier": {"charge_before": 0, "captures": "electron", "zero_phonon_line_eV": 2.76, "relaxation_energy_eV": 1.29, "mean_phonon_energy_meV": 63, "huang_rhys_factor": null, "classical_barrier_to_nonradiative_capture_eV": null, "emission_peak_if_radiative_eV": 1.47, "emission_width_at_300_K_eV": 0.73}}, "structure": {"cell": {"a": 23.513, "b": 4.894, "c": 9.741, "beta": 102.63}, "sites": [["Na", "8f", 0.0511, 0.0174, 0.4111], ["Na", "8f", 0.1709, 0.0068, 0.706], ["Te", "8f", 0.06, 0.4954, 0.1779], ["Te", "8f", 0.1896, 0.4114, 0.4537], ["O", "8f", 0.046, 0.47, 0.861], ["O", "8f", 0.0523, 0.1194, 0.1549], ["O", "8f", 0.1459, 0.4958, 0.248], ["O", "8f", 0.1475, 0.0989, 0.4621], ["O", "8f", 0.2469, 0.252, 0.3654]], "relaxed_in": "r²SCAN", "starting_structure": "a measured one from the Crystallography Open Database"}, "ground_state": {"method": "r²SCAN", "program": "our DFT code", "energy_above_hull_meV_per_atom": 0, "magnetic_order": "none"}, "notes_on_the_results": {"notes": ["Charges from +3 to −3 were calculated, in a supercell of 72 atoms whose images lie 9.8 Å apart. There, at one mean-value k-point, away from Γ, VASP relaxed 37 defect structures with PBEsol, and then, with r²SCAN, the best at each charge that the defect held. A relaxation stops, often at its first step in the second functional, once it is predicted to gain under 4 meV more in the first or 8 meV in the second, and that gain is counted. One that runs out of steps may have up to 50 meV left. The size correction (after Kumagai and Oba) uses a static permittivity of 6 to 40 by axis. Of two sites it is on the one that is lowest at a charge of −1, by 0.17 eV in PBEsol. Its other charges were started only there, and on another site its levels may differ.", "Aligned by the mean electrostatic potential, HSE06's valence-band top lies 0.48 eV below r²SCAN's, and its conduction-band bottom 0.26 eV above r²SCAN's, whose gap is 3.35 eV with the supercell's settings. These values leave out spin–orbit coupling, which narrows the ground state's gap by 0.04 eV. Unless it is said below, a deep level stays put while those edges move, so its depth changes by that edge's shift.", "The formation energies and levels are from single points in our DFT code with r²SCAN, at the same k-point, on the structures that VASP relaxed: the perfect cell's and the defect's at charges of +3, +2, +1, 0, −1, −2 and −3. The elements' energies are our DFT code's too, as the chemical potentials are. The structures, the spins, the orbitals that decide which states count and the relaxation that follows a capture are VASP's. So are r²SCAN's own gap and band edges above, and the energy by which the perfect crystal traps a carrier, which therefore compares only roughly with the energies here.", "At a charge of −1, with four unpaired electrons and 76% of the atoms' spin on one Co, it has 3 O at 1.73 to 1.93 Å, where Te had 3 O at 1.86 to 1.99 Å, and lies 0.5 Å off the site. At a charge of −2, with three unpaired electrons and 88% of the atoms' spin on one Co, it has 4 O at 1.84 to 2.13 Å, where Te had 3 O at 1.86 to 1.99 Å, and lies 0.6 Å off the site. At a charge of 0, with three unpaired electrons and 76% of the atoms' spin on one Co, it has 4 O at 1.69 to 1.96 Å, where Te had 3 O at 1.86 to 1.99 Å, and lies 0.6 Å off the site. At a charge of +1, with four unpaired electrons and 63% of the atoms' spin on one Co, it has 4 O at 1.69 to 1.93 Å, where Te had 3 O at 1.86 to 1.99 Å, and lies 0.6 Å off the site. At a charge of −3, with two unpaired electrons and 72% of the atoms' spin on one Co, it has 4 O at 1.82 to 2.12 Å, where Te had 3 O at 1.86 to 1.99 Å, and lies 0.5 Å off the site.", "At a charge of 0 the defect can capture an electron from the conduction-band bottom, which frees 2.76 eV. The atoms then move, and give 1.29 eV to phonons, so the emission peaks at 1.47 eV. Of that relaxation, 0.39 eV is the correction for the cell's size, mostly for the ions' polarisation beyond it. The motion and its forces are only those within the cell. By the forces that set off that motion, the phonons' mean energy is 63 meV. That makes the band 0.67 eV wide at half its height in the cold, and 0.73 eV at 300 K. The classical barrier to capture and the Huang–Rhys factor are too sensitive to the small forces that were left on the initial structure to be given. Any error in HSE06's gap passes into these energies. Stiff modes rule the phonons' mean energy, so a Huang–Rhys factor made from it would be a lower bound. This isn't the light of a transition within Co's own d or f shells, which wasn't calculated. The electron is taken from its band's edge, though by this method it first traps itself in this crystal, by 0.99 eV, which would lower the zero-phonon line by as much. In our tests in GaN, this method's emission peaks were 0.15 to 0.9 eV too low.", "Where Co has a partly filled d or f shell, its levels are less sure, since r²SCAN misplaces such a shell. The spin isn't settled, since with two unpaired electrons the charge of +1 lies only about 0.10 eV higher than with four. That near the conduction-band bottom, and at so high a charge, (−2/−3) may not lie in the gap at all, given the error of the correction for the cell's size.", "These further numbers aren't settled. A state at a charge of +3 isn't counted, since a carrier is too loosely held for this method to be trusted on its energy. If it is counted, then by r²SCAN's own states, at +3, +2, +1, 0, −1, −2 and −3, (+3/+1) lies 0.14 eV above the valence-band top. A carrier in a wide orbital is counted from its band edge there, and moves with it from r²SCAN to HSE06. The energy of so spread a hole depends on the cell. At its one k-point, the perfect crystal's highest filled level lies 0.17 eV below the valence-band top.", "O₂ is taken as no richer than at 1000 K and 1 bar, and all else is at 0 K. With the Fermi level less than 0.86 eV below the conduction-band bottom its energy is below zero, so it would form until it had pushed the Fermi level back.", "At a charge of +2, where it isn't stable, the last carriers may be the band's own, which only so small a cell holds near the defect. The level (−2/−3) lies inside r²SCAN's own conduction band, and would leave the gap if it moved with that edge to HSE06's. By this method, the last hole at a charge of +1 is bound hardly more deeply, if at all, than one that traps itself in the perfect crystal, which gains 0.44 eV with its self-interaction avoided. So it may belong or pass to the host, and that charge may not be stable. By this method, the last electron at a charge of −3 is bound hardly more deeply, if at all, than one that traps itself in the perfect crystal, which gains 0.99 eV with its self-interaction avoided. So it may belong or pass to the host, and that charge may not be stable. Only the nearest neighbours are listed, so longer bonds may be left out. HSE06 often makes so wide a gap too narrow, by a few tenths of an eV or, in the widest, by over 2 eV, so levels may lie further from one edge or both than is given, and one just inside the true gap may be missed. The edges' error also passes into the formation energies of charged states, and of those with a shallow or localised carrier.", "At one or more charges, the potentials at the distant atoms, on which the correction for the supercell's size is aligned, disagree among themselves. So that correction is unusually uncertain there, and the values that it's likeliest to spoil aren't given."]}, "run_times": {"this_property": ["Our DFT code, r²SCAN single point (36 atoms, 25 k-points): 34 s on 4 vCPUs (Intel Xeon Platinum 8259CL).", "Our DFT code, HSE06 single point with band energies (36 atoms, 10 k-points, bands at 4 k-points): 4.7 min on 16 vCPUs (Intel Xeon).", "Our DFT code, r²SCAN single point with band energies (36 atoms, 36 k-points, bands at 4 k-points): 36 s on 4 vCPUs (Intel Xeon 6975P-C).", "Our DFT code, r²SCAN DFPT Γ-point phonons, permittivity and Born charges with their ground state (36 atoms, 25 k-points, further k-points of its own for the field's response): 8 s on one H100 GPU.", "pydefect, finite-size charge corrections, 46 runs: 2 to 5 s each on 4 vCPUs, summing to 2.1 min.", "Our DFT code, r²SCAN single point, 8 runs (72 atoms, 1 k-point): from 45 s to 1.8 min (spin-polarised) on 4 vCPUs (Intel Xeon), summing to 9.7 min.", "Its runs, timed or not, include those on the perfect crystal, and any on an element, but not those behind its hull of competing phases."]}}